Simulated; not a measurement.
{"formula": "AgAlTe2", "space_group": "I-42d", "property": "Seebeck coefficient against doping and temperature", "of": {"carriers": "electrons"}, "method": {"name": "Boltzmann equation at a constant relaxation time, on r²SCAN's bands with spin–orbit coupling and without rVV10", "program": "The DFT code and BoltzTraP2 26.3.1", "known_error": "In our only tests with gaps over 1 eV in r²SCAN, on three oxides and TiCoSb, whose gaps reach 2.2 eV, it fell short of all 14 measured coefficients, typically by a third."}, "notes": ["BoltzTraP2 interpolated the bands from 123 k-points that symmetry leaves distinct, and misses further points near the edges by about 5 meV.", "Each mass is that of one parabolic band with as many electrons and the same conductivity or Seebeck coefficient.", "The values without an axis are for grains of all orientations side by side.", "While one sign of carrier conducts, the coefficient depends on how the relaxation time changes with energy, and not on its length. The second set of values has scattering in proportion to the density of states, which in doped crystals missed measurements by more, nearly always falling short, and sometimes had the wrong sign.", "Doping only moves the Fermi level in the static crystal's bands, which is crude at 10²¹ per cm³. Phonon drag and polarons are left out, and whether the crystal can be so doped or so heated isn't calculated.", "The remaining notes are on the crystal's structure and ground state.", "r²SCAN+rVV10 puts Cu's and Ag's filled d levels too high, so such a compound's gap is typically 0.6 to 1.1 eV too narrow, and can close.", "With spin–orbit coupling a gap in r²SCAN+rVV10 is usually too narrow, so it needn't be nearer the real one than the gap without."], "caution": "Some of these results are doubtful; see the notes after them.", "structure": {"cell": {"a": 6.346, "c": 12.017}, "sites": [["Ag", "4a", 0, 0, 0], ["Al", "4b", 0, 0, 0.5], ["Te", "8d", 0.2708, 0.25, 0.125]], "relaxed_in": "r²SCAN+rVV10", "starting_structure": "a measured one from the Crystallography Open Database"}, "values": {"net_doping_per_cm3": [1e+18, 1e+19, 1e+20, 1e+21], "seebeck_coefficient_microvolt_per_K": {"300 K": [-247, -90, -29, null], "600 K": [-339, -160, -79, null], "900 K": [-414, -231, -139, null]}, "seebeck_coefficient_with_scattering_by_density_of_states_microvolt_per_K": {"300 K": [-195, -52, 13, null], "600 K": [-279, -103, 12, null], "900 K": [-335, -149, -10, null]}, "seebeck_coefficient_by_axis_microvolt_per_K": {"a": {"300 K": [-247, -90, -30, null], "600 K": [-339, -160, -83, null], "900 K": [-416, -234, -144, null]}, "c": {"300 K": [-246, -90, -28, null], "600 K": [-338, -158, -73, null], "900 K": [-410, -227, -127, null]}}, "conductivity_over_relaxation_time_1e18_per_ohm_m_s": {"300 K": [0.18, 1.7, 11, null], "600 K": [0.17, 1.5, 9.9, null], "900 K": [0.14, 1.3, 8.5, null]}, "conductivity_over_relaxation_time_by_axis_1e18_per_ohm_m_s": {"a": {"300 K": [0.18, 1.6, 10, null], "600 K": [0.16, 1.5, 9.9, null], "900 K": [0.14, 1.3, 8.6, null]}, "c": {"300 K": [0.19, 1.7, 11, null], "600 K": [0.17, 1.6, 10, null], "900 K": [0.14, 1.3, 8.5, null]}}, "undoped_seebeck_coefficient_microvolt_per_K": {"900 K": -541}, "undoped_seebeck_coefficient_with_scattering_by_density_of_states_microvolt_per_K": {"900 K": -879}, "undoped_seebeck_coefficient_by_axis_microvolt_per_K": {"a": {"900 K": -546}, "c": {"900 K": -531}}, "undoped_conductivity_over_relaxation_time_1e18_per_ohm_m_s": {"900 K": 0.00019}, "undoped_conductivity_over_relaxation_time_by_axis_1e18_per_ohm_m_s": {"a": {"900 K": 0.00019}, "c": {"900 K": 0.0002}}, "undoped_carriers_of_each_sign_per_cm3": {"900 K": 1100000000000000.0}, "fermi_level_above_the_conduction_band_bottom_eV": {"300 K": [0.0, 0.11, 0.4, null], "600 K": [-0.07, 0.08, 0.36, null], "900 K": [-0.17, 0.03, 0.3, null]}, "conductivity_mass_in_electron_masses": {"300 K": [0.15, 0.17, 0.27, null], "600 K": [0.17, 0.18, 0.28, null], "900 K": [0.2, 0.22, 0.33, null]}, "seebeck_mass_in_electron_masses": {"300 K": [0.14, 0.15, 0.21, null], "600 K": [0.15, 0.16, 0.3, null], "900 K": [0.18, 0.19, 0.39, null]}, "highest_power_factor_over_relaxation_time_1e10_W_per_m_K2_s": {"300 K": 4.1, "600 K": 24, "900 K": 52}, "doping_at_that_power_factor_per_cm3": {"300 K": 2e+20, "600 K": 3e+20, "900 K": 6e+20}, "seebeck_coefficient_at_that_power_factor_microvolt_per_K": {"300 K": -50, "600 K": -107, "900 K": -137}, "with_a_coefficient_of_at_least_100_microvolt_per_K": {"highest_power_factor_over_relaxation_time_1e10_W_per_m_K2_s": {"300 K": 1.5}, "doping_at_that_power_factor_per_cm3": {"300 K": 5e+18}, "seebeck_coefficient_at_that_power_factor_microvolt_per_K": {"300 K": -134}}, "gap_of_these_bands_eV": 1.59}, "ground_state": {"method": "r²SCAN+rVV10", "program": "dft", "energy_above_hull_meV_per_atom": 0, "magnetic_order": "none"}, "notes_on_the_results": {"notes": ["The bands have a gap of 1.59 eV, against a gap of 1.75 eV without spin–orbit coupling.", "Within 0.3 eV of their bottom, the conduction bands have minima at Γ (one valley).", "The undoped values hang on the gap, and the coefficient above all on the assumption that electrons and holes have the same relaxation time. At 900 K they hold only for a perfect crystal, since a real one's defects can outnumber so few carriers. At 900 K the coefficient can be tens of μV/K off, since the sums count no state over 18 kT from the Fermi level. At 300 and 600 K the gap is too wide for the sums to give them.", "A null Seebeck coefficient at one doping is where the Fermi level would lie over 0.5 eV beyond the gap, which wasn't calculated.", "The highest power factor is sought among the dopings of 10¹⁷ to 10²¹ per cm³ that give the coefficient the carriers' own sign, and leave the Fermi level within 0.5 eV of the gap. At 300, 600 and 900 K it is still rising at one of those limits. At 300 K its coefficient is under 100 μV/K in size, so the carriers' own conduction of heat would leave a poor thermoelectric."]}, "run_times": {"this_property": ["r²SCAN single point, 2 runs (8 atoms): 8 s (36 k-points) and 14 s (147 k-points) on 4 vCPUs (Intel Xeon).", "r²SCAN single point with band energies, 2 runs (8 atoms, 36 k-points): 11 s (bands at 3 k-points) and 27 s (bands at 49 k-points) on 4 vCPUs (Intel Xeon).", "r²SCAN+SOC single point with band energies, 3 runs (8 atoms, 36 k-points): from 18 s (bands at 20 k-points) to 64 s (bands at 57 k-points) on 16 vCPUs, summing to 2.0 min.", "r²SCAN+SOC single point with band energies (8 atoms, 36 k-points, bands at 8 k-points): 44 s on 4 vCPUs (AMD EPYC).", "BoltzTraP2, band interpolation and Boltzmann transport (8 atoms, 16 bands, 123 irreducible k-points): 8 s on 4 vCPUs (AMD EPYC).", "BoltzTraP2, band interpolation and search for valleys (8 atoms, 16 bands, 123 irreducible k-points): 6 s on 4 vCPUs (AMD EPYC).", "Together these used 41 vCPU-minutes."]}}